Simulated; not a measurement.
{"series": "Selective deposition: a layer of each inhibitor on bare Rh(111)", "what_changes": "the inhibitor", "about": "These values are gathered from the members' own records, and the series may have further members that aren't given here. A pair of members is compared in the methods that have both. The methods disagree on it if two put it in opposite orders, each by more than any stated margin, and it's otherwise too close to tell if one is within that margin. Signs are counted likewise. A percentage is null where the mean size is within the margin. Agreement between methods doesn't show that they're right.", "quantities": [{"quantity": "the energy of adding the first molecule, in eV", "methods_and_checks": ["Plane-wave PAW DFT on slabs in the DFT code, with no zero-point terms. Learned potentials proposed the packings, r²SCAN+rVV10 relaxed them, and any other method is a single point on those. Each energy is that of its own equation, and the full layer is by our own criterion. A lower packing may exist. This method's transition states missed our check against measurements: r²SCAN+rVV10 put 18 of 19, mostly of small molecules on silicon and metals, lower against the gas than experiments do, and was off by 0.38 eV on average (76% of their mean size, or 3.7 decades in a rate at 250 °C), and rev-vdW-DF2 by 0.30 eV (59%). A second check judged r²SCAN+rVV10's mean errors by pass marks that we fixed beforehand. Its measurements are mostly of small molecules, and its desorptions mostly of weakly bound ones, near 200 K. The 55 free-energy barriers to desorption from metals were 22% off, mostly too high, which passes, but is no better than guessing one value for all (rev-vdW-DF2 was 30% off, mostly too low, and misses). Without Au and Ag r²SCAN+rVV10's error is 32%, which would miss. The 31 on bare oxides and graphite were 18% off, which passes (rev-vdW-DF2 was 29% off, and misses). The 20 prefactors of desorption were 1.5 decades off, mostly too high, which only just passes, but is no better than guessing one value for all. The 16 free-energy barriers to a first reaction on metals were 26% off, mostly too low, which misses (rev-vdW-DF2 was 26% off, mostly too low, and misses). The 14 free-energy barriers to a layer's decomposition on metals were 51% off, mostly too high, which misses, and is no better than guessing one value for all (rev-vdW-DF2 was 50% off, and misses). The worst was four times too high, in a perfect layer that left its fragments no free site, and 3 more layers gave no value. The 10 chances that a precursor reacts at a collision were 4.2 decades off, too high in 8, which misses, and is no better than guessing one value for all (rev-vdW-DF2 was 4.0 decades off, too high in 8, and misses). About half of those references are our estimates from the dose that saturates a face, whereas the calculation is for its best site. The 12 chances that H₂ or CH₄ reacts at a collision with a metal were 1.6 decades off, too high in 12, which passes (rev-vdW-DF2 was 1.0 decades off, too high in 10, and passes). The 43 full layers' densities were 27% off, which misses. On metals the outcome was right for 42 of 43 molecules that react on heating, and 18 of 27 that leave whole, which misses. Another 5 of its slowest cases hadn't ended. No rate was checked for a precursor of Mo, Ru or Hf, on a native oxide, or for any precursor on a layer. The agreement is also counted without RPBE, for lack of a dispersion term. These are calculated steps on ideal slabs, and no forecast of whether or where a film grows, even where the methods agree. A rule that we built on such steps called 22 of 50 published cases of selective deposition rightly (44%), where always saying “no selectivity” gets 25."], "members": [{"member": "BuSH [butanethiol]", "note": "BuSH → C₄H₉S* + ½ H₂ (scission of its S–H bond), up to 7.0 per nm².", "r²SCAN+rVV10": -2.44, "rev-vdW-DF2": -2.2, "optB88-vdW": -2.16, "RPBE": -1.01}, {"member": "SiMe₃(NMe₂) [(dimethylamino)trimethylsilane]", "note": "SiMe₃(NMe₂) → SiC₅H₁₄N* + ½ H₂ (scission of one of its C–H bonds), up to 2.0 per nm².", "r²SCAN+rVV10": -1.28, "rev-vdW-DF2": -0.99, "optB88-vdW": -1.05, "RPBE": 0.94}, {"member": "aniline", "note": "aniline → C₆H₆N* + ½ H₂ (scission of its N–H bond), up to 3.0 per nm².", "r²SCAN+rVV10": -2.34, "rev-vdW-DF2": -2.06, "optB88-vdW": -1.89, "RPBE": -0.04}], "agreement": {"margin": 0.03, "all methods but RPBE": {"on_each_member's_sign": {"agree": 3, "disagree": 0}, "on_each_pair's_order": {"agree": 3, "disagree": 0}}, "all methods": {"on_each_member's_sign": {"agree": 2, "disagree": 1}, "on_each_pair's_order": {"agree": 3, "disagree": 0}}, "rev-vdW-DF2 against r²SCAN+rVV10": {"on_each_member's_sign": {"agree": 3, "disagree": 0}, "on_each_pair's_order": {"agree": 3, "disagree": 0}, "mean_difference": 0.27, "mean_absolute_difference_as_percent_of_the_mean_size": 13.4, "mean_absolute_difference_in_changes_between_members_as_percent_of_their_mean_size": 4.3}, "optB88-vdW against r²SCAN+rVV10": {"on_each_member's_sign": {"agree": 3, "disagree": 0}, "on_each_pair's_order": {"agree": 3, "disagree": 0}, "mean_difference": 0.32, "mean_absolute_difference_as_percent_of_the_mean_size": 15.8, "mean_absolute_difference_in_changes_between_members_as_percent_of_their_mean_size": 19.0}, "RPBE against r²SCAN+rVV10": {"on_each_member's_sign": {"agree": 2, "disagree": 1}, "on_each_pair's_order": {"agree": 3, "disagree": 0}, "mean_difference": 1.98, "mean_absolute_difference_as_percent_of_the_mean_size": 98.2, "mean_absolute_difference_in_changes_between_members_as_percent_of_their_mean_size": 75.0}}}, {"quantity": "the mean energy of adding a molecule, up to the full layer, in eV", "methods_and_checks": ["Plane-wave PAW DFT on slabs in the DFT code, with no zero-point terms. Learned potentials proposed the packings, r²SCAN+rVV10 relaxed them, and any other method is a single point on those. Each energy is that of its own equation, and the full layer is by our own criterion. A lower packing may exist. This method's transition states missed our check against measurements: r²SCAN+rVV10 put 18 of 19, mostly of small molecules on silicon and metals, lower against the gas than experiments do, and was off by 0.38 eV on average (76% of their mean size, or 3.7 decades in a rate at 250 °C), and rev-vdW-DF2 by 0.30 eV (59%). A second check judged r²SCAN+rVV10's mean errors by pass marks that we fixed beforehand. Its measurements are mostly of small molecules, and its desorptions mostly of weakly bound ones, near 200 K. The 55 free-energy barriers to desorption from metals were 22% off, mostly too high, which passes, but is no better than guessing one value for all (rev-vdW-DF2 was 30% off, mostly too low, and misses). Without Au and Ag r²SCAN+rVV10's error is 32%, which would miss. The 31 on bare oxides and graphite were 18% off, which passes (rev-vdW-DF2 was 29% off, and misses). The 20 prefactors of desorption were 1.5 decades off, mostly too high, which only just passes, but is no better than guessing one value for all. The 16 free-energy barriers to a first reaction on metals were 26% off, mostly too low, which misses (rev-vdW-DF2 was 26% off, mostly too low, and misses). The 14 free-energy barriers to a layer's decomposition on metals were 51% off, mostly too high, which misses, and is no better than guessing one value for all (rev-vdW-DF2 was 50% off, and misses). The worst was four times too high, in a perfect layer that left its fragments no free site, and 3 more layers gave no value. The 10 chances that a precursor reacts at a collision were 4.2 decades off, too high in 8, which misses, and is no better than guessing one value for all (rev-vdW-DF2 was 4.0 decades off, too high in 8, and misses). About half of those references are our estimates from the dose that saturates a face, whereas the calculation is for its best site. The 12 chances that H₂ or CH₄ reacts at a collision with a metal were 1.6 decades off, too high in 12, which passes (rev-vdW-DF2 was 1.0 decades off, too high in 10, and passes). The 43 full layers' densities were 27% off, which misses. On metals the outcome was right for 42 of 43 molecules that react on heating, and 18 of 27 that leave whole, which misses. Another 5 of its slowest cases hadn't ended. No rate was checked for a precursor of Mo, Ru or Hf, on a native oxide, or for any precursor on a layer. The agreement is also counted without RPBE, for lack of a dispersion term. These are calculated steps on ideal slabs, and no forecast of whether or where a film grows, even where the methods agree. A rule that we built on such steps called 22 of 50 published cases of selective deposition rightly (44%), where always saying “no selectivity” gets 25."], "members": [{"member": "BuSH [butanethiol]", "note": "BuSH → C₄H₉S* + ½ H₂ (scission of its S–H bond), up to 7.0 per nm².", "r²SCAN+rVV10": -1.84, "rev-vdW-DF2": -1.64, "optB88-vdW": -1.72, "RPBE": 0.06}, {"member": "SiMe₃(NMe₂) [(dimethylamino)trimethylsilane]", "note": "SiMe₃(NMe₂) → SiC₅H₁₄N* + ½ H₂ (scission of one of its C–H bonds), up to 2.0 per nm².", "r²SCAN+rVV10": -0.87, "rev-vdW-DF2": -0.6, "optB88-vdW": -0.7, "RPBE": 1.6}, {"member": "aniline", "note": "aniline → C₆H₆N* + ½ H₂ (scission of its N–H bond), up to 3.0 per nm².", "r²SCAN+rVV10": -1.52, "rev-vdW-DF2": -1.25, "optB88-vdW": -1.17, "RPBE": 0.7}], "agreement": {"margin": 0.03, "all methods but RPBE": {"on_each_member's_sign": {"agree": 3, "disagree": 0}, "on_each_pair's_order": {"agree": 3, "disagree": 0}}, "all methods": {"on_each_member's_sign": {"agree": 0, "disagree": 3}, "on_each_pair's_order": {"agree": 3, "disagree": 0}}, "rev-vdW-DF2 against r²SCAN+rVV10": {"on_each_member's_sign": {"agree": 3, "disagree": 0}, "on_each_pair's_order": {"agree": 3, "disagree": 0}, "mean_difference": 0.247, "mean_absolute_difference_as_percent_of_the_mean_size": 17.5, "mean_absolute_difference_in_changes_between_members_as_percent_of_their_mean_size": 7.2}, "optB88-vdW against r²SCAN+rVV10": {"on_each_member's_sign": {"agree": 3, "disagree": 0}, "on_each_pair's_order": {"agree": 3, "disagree": 0}, "mean_difference": 0.213, "mean_absolute_difference_as_percent_of_the_mean_size": 15.1, "mean_absolute_difference_in_changes_between_members_as_percent_of_their_mean_size": 23.7}, "RPBE against r²SCAN+rVV10": {"on_each_member's_sign": {"agree": 0, "disagree": 3}, "on_each_pair's_order": {"agree": 3, "disagree": 0}, "mean_difference": 2.2, "mean_absolute_difference_as_percent_of_the_mean_size": 155.8, "mean_absolute_difference_in_changes_between_members_as_percent_of_their_mean_size": 58.8}}}]}